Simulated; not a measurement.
{"formula": "LaRuGe", "space_group": "I4/mmm", "property": "Mössbauer parameters", "of": {"nucleus": "99Ru"}, "method": {"name": "r²SCAN", "program": "dft", "known_error": "In our tests its isomer shifts missed 11 measured ones by 0.06 mm/s on average, of a range of 1.9."}, "notes": ["The parameters are for atoms at rest. Velocities are for the γ ray of 89.4 keV. The coupling is eQVzz, for the excited level's tabulated quadrupole moment Q of +231 mb (Stone, IAEA, INDC(NDS)-0833, 2021).", "The isomer shift is against Ru metal, from the density at the nucleus by a straight line that is fitted to the measured shifts of 11 sites. Four of those are complex ions, which we calculated in salts of our own choice. We haven't compared this nucleus's calculated couplings with measured ones."], "structure": {"cell": {"a": 4.334, "c": 14.327}, "sites": [["La", "4e", 0, 0, 0.1446], ["Ru", "4c", 0, 0.5, 0], ["Ge", "4e", 0, 0, 0.3998]], "relaxed_in": "r²SCAN", "starting_structure": "a calculated one from the Alexandria database"}, "values": {"sites": {"Ru": {"isomer_shift_mm_per_s": -0.33, "quadrupole_coupling_mm_per_s": -0.23, "Vzz_1e21_V_per_m2": -2.91, "asymmetry": 0.02, "Vzz_axis": "at right angles to c"}}}, "ground_state": {"method": "r²SCAN", "program": "dft", "energy_above_hull_meV_per_atom": 0, "magnetic_order": "none"}, "notes_on_the_results": {"notes": ["By Löwdin's projections, Ru's d orbitals hold 7.38 electrons, and dxy + dx²−y² − (dxz + dyz)/2 − dz² is +0.22, with z along the axis of Vzz. These counts move charge from anions to cations, so they compare only between sites with like neighbours, and to about 0.03 electron. A positive imbalance makes Vzz more positive, but uneven p orbitals, which aren't counted, often outweigh it."]}, "run_times": {"this_property": ["r²SCAN single point with electric field gradients (6 atoms, 3,087 k-points): 12 s on 16 vCPUs (AMD EPYC).", "r²SCAN single point with electric field gradients (6 atoms, 1,728 k-points): 23 s on 4 vCPUs (AMD EPYC).", "r²SCAN single point (6 atoms, 800 k-points): 21 s on 4 vCPUs (AMD EPYC).", "Together these used 6.1 vCPU-minutes."]}}